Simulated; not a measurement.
{"formula": "Nb4Ni4Si7", "space_group": "I4/mmm", "property": "band gap", "method": {"name": "HSE06, without phonons or spin–orbit coupling", "program": "dft", "known_error": "In our tests HSE06 closed several narrow gaps, of up to 0.3 eV, and an optical one of 0.75 eV. A zero can also be false where the real crystal has a lower symmetry."}, "values": {"band_gap_eV": 0.0}, "structure": {"cell": {"a": 12.552, "c": 4.98}, "sites": [["Nb", "8h", 0.3649, 0.3649, 0], ["Nb", "8i", 0.1918, 0, 0], ["Ni", "16k", 0.148, 0.648, 0.25], ["Si", "4e", 0, 0, 0.2505], ["Si", "8h", 0.2084, 0.2084, 0], ["Si", "8i", 0.4068, 0, 0], ["Si", "8j", 0.2075, 0.5, 0]], "relaxed_in": "r²SCAN", "starting_structure": "a calculated one from the Materials Project"}, "ground_state": {"method": "r²SCAN", "program": "dft", "energy_above_hull_meV_per_atom": 0, "band_gap_eV": 0.0, "magnetic_order": "none"}, "run_times": {"this_property": ["HSE06 single point with band energies (30 atoms, 81 k-points, bands at 10 k-points): 9.7 min on 32 vCPUs (AMD EPYC)."]}}